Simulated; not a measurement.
{"formula": "TiPt", "space_group": "Pmma", "property": "an error bar on a formation energy", "method": {"name": "BEEF-vdW's ensemble, starting from the crystal as relaxed in r²SCAN", "program": "VASP 6.6.1", "settings": {"compare": "elements"}, "run_in": "BEEF-vdW", "as_run": ["Energies in BEEF-vdW, by VASP. Each spread is one standard deviation over its ensemble of functionals, with the structures and densities held.", "The crystal was relaxed again in BEEF-vdW, from its ground state's magnetic order, and its volume grew by 2.3% and it lost its moments."], "by_quantity": ["formation energy: BEEF-vdW, with its ensemble's spread"], "in_general": "The crystal, its elements and competing phases are relaxed in BEEF-vdW, which has an ensemble of variants (Wellendorff et al., 2012). All variants are GGAs with the same dispersion, so their spread misses shared errors. Of our 124 nonmagnetic compounds, 65% had a measured enthalpy within one spread. BEEF-vdW's formation enthalpies averaged 0.18 eV per atom too shallow for insulators, 0.12 for carbides, nitrides and borides, and about right for intermetallics. VASP gives the energies, their parts, forces and stresses, and ASE makes the ensemble's members from the parts. Our own scripts step the structures to their minima, take differences between phases, and work out the members' spread and shares."}, "notes": ["Energies in BEEF-vdW, by VASP. Each spread is one standard deviation over its ensemble of functionals, with the structures and densities held.", "It wasn't set against any competing phase.", "All the ensemble's functionals are GGAs, so its spread leaves out what a U or exact exchange would do to d or f electrons with moments. Our 124 test compounds had no moments."], "values": {"formation_energy_in_BEEF-vdW_in_eV_per_atom": -0.877, "spread_of_the_formation_energy_over_BEEF-vdW's_ensemble_in_eV_per_atom": 0.133}, "structure": {"cell": {"a": 4.594, "b": 2.774, "c": 4.854}, "sites": [["Ti", "2e", 0.25, 0, 0.1992], ["Pt", "2f", 0.25, 0.5, 0.687]], "relaxed_in": "r²SCAN", "starting_structure": "a calculated one from the Materials Project"}, "notes_on_the_results": {"notes": ["The crystal was relaxed again in BEEF-vdW, from its ground state's magnetic order, and its volume grew by 2.3% and it lost its moments.", "Formation energy: −0.877 eV per atom, with a spread of 0.133, from hcp Ti (space group P6_3/mmc) and fcc Pt (space group Fm-3m, ferromagnetic in BEEF-vdW, unlike the real metal)."], "on_the_method": {"uncertainty_of_the_calculation": {"formation energy": "0.13 eV per atom"}}}, "run_times": {"this_calculation": ["VASP, BEEF-vdW single point, 4 runs (8 atoms): from 40 s (48 k-points, spin-polarised, light settings) to 6.7 min (360 k-points, spin-polarised) on 16 vCPUs, summing to 16 min.", "The learned potential PET-OMat, finite-difference Hessian to precondition DFT's relaxation, 3 runs (8 atoms): 6 to 10 s each on 4 vCPUs (AMD EPYC), summing to 26 s.", "VASP, BEEF-vdW relaxation, 3 runs (8 atoms): from 3.4 min (360 k-points, 3 steps) to 11 min (160 k-points, spin-polarised, 4 steps) on 16 vCPUs, summing to 22 min.", "VASP, BEEF-vdW single point with its error ensemble, 3 runs: from 28 s (1 atom, 19×19×19 k-mesh, spin-polarised) to 3.4 min (8 atoms, 360 k-points) on 16 vCPUs, summing to 4.3 min.", "Together these used 11 vCPU-hours."]}}